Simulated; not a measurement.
{"step": "Rh(CH2CHCH2)3* → Rh(CH2CHCH2)2* + CH2CHCH2*", "covered_by": "I*, 6 in the cell, or 3.8 a nm²", "face": "Rh(111)", "about": "Part of a network of reactions for the thermal atomic layer deposition of Rh on itself. The slab was cut from the crystal at rev-vdW-DF2's lattice (a = 3.811 Å), and is 6.6 Å thick, with its lowest 50% of atoms held. In rev-vdW-DF2's tests of this slab with Cl, CO and an adatom, a finer k-mesh than the energies' moved an energy of adsorption by up to 0.01 eV (0.6%), a wider cell (where the site was the same) by 0.04 eV (2.1%), and more held layers by 0.06 eV (3.0%), where the percentages are of those energies' mean size. The clean slab has no moment in rev-vdW-DF2, but r²SCAN+rVV10 has a magnetic state that is 3 meV an atom lower, which isn't used.", "method": "Plane-wave PAW DFT in our DFT code. rev-vdW-DF2 made the structures and vibrations, from starts that learned potentials proposed, and r²SCAN+rVV10, optB88-vdW and RPBE are single points on those structures. optB88-vdW is close kin to rev-vdW-DF2, so their agreement shows little. RPBE has no dispersion, so it binds large fragments too weakly, to the slab and to each other. A star marks what is adsorbed. Energies are electronic, with no zero-point energy unless they say so. PET-MAD ran with D3 dispersion. The slab is Rh100, with its lowest 50 atoms held, in a cell of 1.57 nm² by 27.5 Å, with a dipole correction. Its k-mesh is 2×2 shifted for structures and 3×3 for energies, which are extrapolated from a Gaussian smearing of 0.2 eV. Each energy had a search for lower electronic states. rev-vdW-DF2's also tested for a magnet, and the other methods have spin only where it found one. In a bond or a structure the slab's atoms are marked (s) and the layer's (l), and z is from the slab's highest atom under the layer alone. Atoms count as bonded within 1.22 times the sum of their covalent radii plus 0.1 Å, and hollows of different stacking aren't told apart. Wavenumbers are with the slab held still, so by the reduced mass the stretch of a bond to one of its atoms is too low, by up to about half where that atom is much the lighter. The layer is held still too, so the stretch of a heavy atom's bond to one of its light atoms can be several times too low. The layer's copies are spectators, and whatever the equation names is added to them. Every structure has that same count, which stay whole on the slab but are arranged anew, and its energy is taken against the layer alone, as its own search arranged it, which needn't be the lowest way. What is added can squeeze the spectators into the rest of a small cell, which can cost more than on a wide face at this coverage. Only a metal atom that is added, bare or in a complex, may bond to spectators, and not if one of its ligands is their like. Any other bond to one counts as another species, and so as another step. Whether such a layer would form, or last at a process's temperature, isn't tested here. Each reactant and product is at its lowest found, in a cell of its own with the whole layer. But Rh(CH2CHCH2)3* was sought by landing the free molecule, so a lower form may lie behind a barrier. A path may pass through such a form, and the values still count from the given one.", "the_layer_alone_in_rev-vdW-DF2": {"copies_by_their_bonds": {"I to 3 Rh": 6}}, "search": "The learned potential PET-MAD began 32 scans, tried tops in 80 further arrangements of the spectators, and refined the lowest. Another search began from a low pose of Rh(CH2CHCH2)3* that DFT had relaxed. DFT tried only the lowest few paths, and a lower one may exist. Moves between sites, of the spectators too, are taken to be faster than the step.", "known_errors": ["Against 15 barriers of small molecules on Ru, Rh, Ir and NiAl, derived from measurements (three are those of functionals that match molecular beams, one of them RPBE), the mean absolute error was 0.41 eV (46% of the mean size) in rev-vdW-DF2, 0.50 (55%) in r²SCAN+rVV10, 0.35 (39%) in optB88-vdW and 0.16 (18%) in RPBE. On average rev-vdW-DF2 put the 7 from the gas 0.56 eV (77%) too low, the 5 splittings on the surface 0.29 eV (31%) too low and the 3 recombinations 0.28 eV (22%) too high. In rev-vdW-DF2, 29 differences between them of over 0.2 eV (0.87 on average) were 58% off, and 86% had the right sign. So rev-vdW-DF2 missed our pass mark (0.2 eV and 25%, with differences under 50% off and 85% right in sign). RPBE met it. Trends between faces are barely tested. No measured case had a halogen, a precursor or a large ligand, or was on Mo or a silicide.", "In all 26 whole reactions that were checked against tabulated enthalpies (of metal halides, carbonyls and RuO₄), all four methods put the way from the gaseous precursor to the film too far uphill, by a mean 1.6 to 1.9 eV a molecule (47% to 57% of the mean size). Their spread doesn't show this error, and how it's shared among the steps is unknown.", "That check is of clean faces. Among spectators only two values were checked, water's binding among O on Ru and CO's barrier to burning among O on Rh (with 0.44 of a layer, against the measured 0.5), and the mean absolute error was 0.18 eV (20% of the mean size) in rev-vdW-DF2, 0.33 (37%) in r²SCAN+rVV10, 0.18 (21%) in optB88-vdW and 0.27 (30%) in RPBE. These are too few for a pass.", "A lower arrangement may exist. A fragment that is no step's reactant has seldom had such a start.", "Of 161 random states and tops on covered faces, a search twice as long from another seed found one lower by over 0.1 eV for 29 (18%), by 1.12 eV at most, and only a higher one for 25. It found one for 1 of the 2 that had none.", "In 14 random cases with no spin in the narrower cells, VASP's r²SCAN+rVV10 gave the saddles' heights over their two ends within 0.008 eV of this program's on average (1.0% of their mean size), and 0.04 eV at worst."], "outcome": "The top is a saddle that was converged on DFT's forces, with a negative curvature along its mode. DFT relaxations from its two sides gave the structures before and after it. Those could stop at 0.05 eV/Å, so either may be a shelf and no true minimum. The saddle's mode hardly changes the reacting Rh–C distance, so it's mainly another motion, such as a turn, a slide or an approach to the slab.", "top_above_the_reactants_eV": {"covered": {"r²SCAN+rVV10": 1.64, "optB88-vdW": 1.37, "RPBE": -0.11}, "clean": {"rev-vdW-DF2": 0.0, "r²SCAN+rVV10": -0.05, "optB88-vdW": 0.02, "RPBE": -0.05}}, "top_above_the_free_molecule_eV": {"covered": {"r²SCAN+rVV10": -1.0, "optB88-vdW": -0.8, "RPBE": 1.08, "signs": "differ, but only by RPBE's"}, "clean": {"rev-vdW-DF2": -2.86, "r²SCAN+rVV10": -3.44, "optB88-vdW": -2.82, "RPBE": -0.27}}, "top_above_the_products_eV": {"covered": {"r²SCAN+rVV10": 2.57, "optB88-vdW": 2.3, "RPBE": 1.12}, "clean": {"rev-vdW-DF2": 0.94, "r²SCAN+rVV10": 0.99, "optB88-vdW": 0.98, "RPBE": 1.18}}, "reaction_energy_eV": {"covered": {"rev-vdW-DF2": -0.88, "r²SCAN+rVV10": -0.93, "optB88-vdW": -0.93, "RPBE": -1.23, "range": "0.35 eV, 35% of their mean size (0.05 eV without RPBE)", "signs": "agree"}, "clean": {"rev-vdW-DF2": -0.93, "r²SCAN+rVV10": -1.04, "optB88-vdW": -0.96, "RPBE": -1.23}}, "rise_of_the_top_from_the_clean_face_eV": {"r²SCAN+rVV10": 2.44, "optB88-vdW": 2.02, "RPBE": 1.35, "signs": "agree"}, "rates": {"about": "By transition-state theory, at kT/h over the highest in free energy of the top and the two sides, with no tunnelling, diffusion or count of equivalent paths. Where two fragments meet, a constant is per site, and is to be multiplied by both coverages. The adsorbate's atoms vibrate harmonically on a rigid slab, with imaginary modes and those under 50 cm⁻¹ raised to that, which understates the entropy of what is loosely bound. They leave out the layer's own vibrations and the entropy of its arrangements.", "°C": [200, 300, 400], "forward": {"rev-vdW-DF2_zero_point_change_to_the_top_eV": 0.03, "rev-vdW-DF2_prefactor_over_the_top_at_300_°C_per_s": "1.6e+15", "log10_rate_constant_per_s": {"rev-vdW-DF2": [-1.3, 1.7, 3.7], "r²SCAN+rVV10": [-2.8, 0.5, 2.7], "optB88-vdW": [0.2, 2.9, 4.8], "RPBE": [13.0, 13.1, 13.1], "range": [15.8, 12.6, 10.4], "range_without_RPBE": [3.0, 2.4, 2.1]}}, "backward": {"rev-vdW-DF2_zero_point_change_to_the_top_eV": 0.04, "rev-vdW-DF2_prefactor_over_the_top_at_300_°C_per_s": "4.3e+13", "log10_rate_constant_per_s": {"rev-vdW-DF2": [-12.2, -7.7, -4.5], "r²SCAN+rVV10": [-14.2, -9.3, -5.9], "optB88-vdW": [-11.3, -6.9, -3.9], "RPBE": [-1.7, 0.6, 2.3], "range": [12.5, 9.9, 8.2], "range_without_RPBE": [2.9, 2.4, 2.0]}}, "from_the_gas": {"about": "Of an ideal gas that is trapped at every collision, and then either leaves or takes this step, on 15 sites a nm². It assumes a free way to where the path begins, which may be a ready hole in the layer, so the real chance may be orders of magnitude lower.", "collisions_per_site_and_s_at_10_Pa": [5400.0, 4900.0, 4500.0], "log10_chance_per_collision_if_the_way_in_is_free": {"rev-vdW-DF2": [0.0, -0.1, -0.3], "r²SCAN+rVV10": [0.0, 0.0, 0.0], "optB88-vdW": [0.0, 0.0, 0.0], "RPBE": [-19.3, -17.1, -15.5], "range": [19.3, 17.1, 15.5], "range_without_RPBE": [0.0, 0.1, 0.3]}}}, "in_rev-vdW-DF2": {"apart": {"Rh(CH2CHCH2)3*": "Rh to 3 Rh; C to 1 Rh (×4); H to 1 Rh", "Rh(CH2CHCH2)2*": "Rh to 4 Rh; C to 1 Rh (×3); Rh to a spectator's I", "CH2CHCH2*": "C to 1 Rh (×3)"}, "along_the_path": {"before": {"eV_against_the_top_on_the_structures_mesh": -0.17, "parting_Rh1–C15_Å": 2.25, "bonded": "C to 1 Rh"}, "top": {"eV_against_the_top_on_the_structures_mesh": 0.0, "parting_Rh1–C15_Å": 2.33, "bonded": "C to 1 Rh (×3)"}, "after": {"eV_against_the_top_on_the_structures_mesh": -0.61, "parting_Rh1–C15_Å": 3.06, "bonded": "C to 1 Rh (×3); Rh to a spectator's I"}}, "at_the_top": {"bonds_to_the_slab_Å": {"C10–Rh(s)": [2.11], "C13–Rh(s)": [2.31], "C15–Rh(s)": [2.25]}, "own_bonds_Å": {"Rh1–C5": 2.16, "C2–C5": 1.4, "Rh1–C7": 2.15, "C5–C7": 1.42, "C10–C13": 1.46, "Rh1–C15": 2.33, "C13–C15": 1.44, "Rh1–C18": 2.1, "Rh1–C21": 2.12, "C18–C21": 1.43, "Rh1–C23": 2.21, "C21–C23": 1.41}, "bader_charge_e": 0.22, "bader_charges_e": {"Rh1": 0.5, "C2": -0.13, "C5": -0.04, "C7": -0.09, "C10": -0.1, "C13": -0.08, "C15": -0.26, "C18": -0.06, "C21": -0.05, "C23": -0.1}, "work_function_eV": {"the_layer_alone": 4.5, "with_it": 3.47}, "wavenumbers_cm-1": "31i 36 41 49 60 83 91 113 136 154 179 202 276 296 305 335 363 382 391 402 429 481 518 557 667 710 727 740 754 767 810 868 895 902 907 912 920 926 929 938 945 961 970 1006 1007 1150 1167 1171 1183 1216 1222 1331 1371 1377 1388 1413 1451 1458 1478 1482 2890 2967 2975 3012 3015 3019 3035 3043 3047 3061 3074 3098 3101 3115 3125", "to_the_nearest_spectators_Å": ["H4–I(l) 2.86", "H24–I(l) 3.22", "H11–I(l) 3.41"], "structure_Å": "Rh1 0.00 0.00 4.54; C2 2.08 -0.16 3.79; H3 2.12 -1.21 3.49; H4 2.43 0.55 3.04; C5 2.06 0.18 5.15; H6 2.35 1.18 5.48; C7 1.38 -0.71 6.03; H8 1.21 -0.41 7.07; H9 1.42 -1.78 5.85; C10 0.24 2.72 2.15; H11 -0.02 3.71 2.55; H12 1.21 2.36 2.51; C13 -0.85 1.75 2.18; H14 -1.85 2.15 2.38; C15 -0.69 0.33 2.33; H16 0.28 -0.13 2.08; H17 -1.57 -0.32 2.38; C18 -0.66 1.52 5.83; H19 -1.03 2.32 5.19; H20 0.05 1.84 6.60; C21 -1.45 0.35 6.05; H22 -1.32 -0.26 6.95; C23 -2.17 -0.11 4.94; H24 -2.62 0.60 4.25; H25 -2.62 -1.11 4.95; Rh(s) 0.45 3.02 0.07; Rh(s) -0.90 0.70 0.12; I(l) 4.57 2.24 2.18; I(l) -4.98 -0.12 2.18; I(l) -0.96 6.96 2.18"}}, "notes": ["Rh(CH2CHCH2)3* is bound differently on the clean face (Rh to 3 Rh; C to 1 Rh (×3); C to 2 Rh; H to 1 Rh), so the two faces' values are of unlike states.", "Some of the clean face's values are from a cell of another width.", "The two faces' tops are bound in unlike ways, so their difference includes a change of path.", "Where a top lies below the reactants or the products, the barrier is only the rise to the higher of those.", "In RPBE the reactant lies above the free molecule at this structure, so barriers and rates from that state mean little there."], "doubts": ["The barrier to getting through the layer from the gas has no estimate here, and may be what limits this step.", "Some of these results are doubtful; see the notes after them."], "notes_on_the_results": {"doubts": ["On PET-MAD 8 of 64 starts of Rh(CH2CHCH2)3* on the clean face broke up, so it may split as it lands. Its state is only the lowest that stayed whole."]}, "run_times": ["a search for a fragment's layers with the learned potential PET-MAD (120 atoms): 3,803 s on 16 vCPUs (Intel Xeon).", "anneals by molecular dynamics, and relaxations with a learned potential, and not DFT (106 atoms): 97 s on one shared H100.", "relaxations with a learned potential, and not DFT (106 atoms): 1 s on one shared H100.", "rev-vdW-DF2 relaxation of a slab in our DFT code, 4 runs (106 atoms): 119 to 267 s each on 16 vCPUs (AMD EPYC, Intel Xeon).", "rev-vdW-DF2 single point on a slab in our DFT code, with a search for lower electronic states, 3 runs (106 atoms): 72 to 2,473 s each on 16 vCPUs (AMD EPYC, Intel Xeon).", "a search for a fragment's poses with the learned potential PET-MAD (125 atoms): 641 s on 16 vCPUs (AMD EPYC).", "a search for a step's saddles with the learned potential PET-MAD, 3 runs (125 to 131 atoms): 3,179 to 5,437 s each on 16 vCPUs (AMD EPYC, Intel Xeon).", "a search for a fragment's poses among spectators with the learned potential PET-MAD (131 atoms): 786 s on 16 vCPUs (Intel Xeon).", "rev-vdW-DF2 search for a saddle and its ends in our DFT code, with the learned potential PET-MAD choosing the steps, 2 runs (131 atoms): 8,137 to 19,226 s each on 16 vCPUs (AMD EPYC, AMD EPYC 9755).", "r²SCAN+rVV10 single point on a slab in our DFT code, with a search for lower electronic states, 2 runs (106 to 131 atoms): 371 to 581 s each on 16 vCPUs (AMD EPYC).", "optB88-vdW single point on a slab in our DFT code, with a search for lower electronic states, 2 runs (106 to 131 atoms): 168 to 172 s each on 16 vCPUs (AMD EPYC, Intel Xeon).", "RPBE single point on a slab in our DFT code, with a search for lower electronic states, 2 runs (106 to 131 atoms): 79 to 150 s each on 16 vCPUs (AMD EPYC).", "a run of our DFT code that needed more memory (131 atoms): 978 s on 16 vCPUs (AMD EPYC).", "rev-vdW-DF2 single point on a slab in our DFT code, with a search for lower electronic states (131 atoms): 1,396 s on 32 vCPUs (Intel Xeon).", "rev-vdW-DF2 force constants of an adsorbate by finite differences in our DFT code, 5 runs (131 atoms): 1,146 to 2,468 s each on 16 vCPUs (AMD EPYC, Intel Xeon)."]}